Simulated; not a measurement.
{"molecule": "Al(OSiH3)", "what": "How (siloxo)aluminium ionises, takes up an electron and breaks into ions, in the gas", "formula": "H3AlOSi", "ligands": {"OSiH3": "siloxo"}, "about": "Each species is calculated as one molecule in vacuum, in its lowest form found. Molecules are chosen to fill series, and some have never been made.", "series": ["The ions of M(OSiH3), in the gas", "The ions of AlX, in the gas", "The ions of AlHₙ(OSiH3), in the gas", "The ions of AlMeₙ(OSiH3), in the gas", "The ions of AlClₙ(OSiH3), in the gas", "Ions by the loss of OSiH3 from M(OSiH3), in the gas", "Ions by the loss of X from AlX, in the gas", "Ions by the loss of OSiH3 from AlHₙ(OSiH3), in the gas", "Ions by the loss of OSiH3 from AlMeₙ(OSiH3), in the gas", "Ions by the loss of OSiH3 from AlClₙ(OSiH3), in the gas"], "method": {"program": "PySCF 2.15.1, with density fitting. Our own code converges most of its orbitals, by direct minimisation, moves the atoms, and does some of its sums in a faster order.", "structures": "Relaxed in ωB97X-D3(BJ) and def2-TZVP (def2-SVP on C and H past 12 atoms), with core potentials beyond Kr, and with diffuse s and p functions for an anion. Differences of its forces gave the harmonic vibrations. Hirshfeld's charges and spins rest on spherical, spin-restricted Hartree–Fock atoms in their ground configurations, with fractional fillings.", "search": "A neutral's shapes, conformers and spins were searched with the learned potential OrbMol-v2, and then with DFT. Each ion was relaxed in its likely spins, first in def2-SVP, from the neutral's structure, from forms that the potential proposed and, with up to 8 atoms, from stretched and bent ones. It's the lowest form that any start reached, even if its bonds changed. Other isomers weren't searched for, and may lie lower.", "energies": "Differences of single points on those structures, with all electrons and scalar relativity (X2C), in x2c-TZVPPall with diffuse s, p and d functions (on H, x2c-TZVPall with a diffuse s). Each electronic state is the lowest found in ωB97X-D3(BJ), and the other methods start from it. Open shells are unrestricted, and so is a singlet where that was found to lower it. The main method is ωB97M-V, whose VV10 term is added after convergence, and B2GP-PLYP is a double hybrid. Each species has the spin that is lowest in ωB97M-V, unless all three other functionals put another lower. PBE0, and r²SCAN more so, tend to spread a hole or an extra electron too widely, which makes such ions too stable. An anion counts only if it holds its electron, in ωB97M-V and at its own structure, since the energy of one that doesn't depends on the basis.", "CCSD(T)": "On BHandHLYP's determinant of the same state, in x2c-QZVPPall with diffuse s to f functions (on H, x2c-TZVPPall with diffuse s and p). The empty orbitals are cut to the natural ones with fillings over about 10⁻⁴, and MP2 adds the rest. The valence is correlated, with the outer core of groups 1 to 12 and the filled d shell of groups 13 and 14. It isn't extrapolated to a complete basis.", "shared_terms": "Every method's value includes the same spin–orbit shift, from two-component X2C with Boettger's screening, in a split-valence basis, with 30% exact and 70% non-collinear Slater exchange, whose spin part is scaled where a transition metal's spin would otherwise change. In tests that scaling itself lowered a state by up to 0.14 eV (2% of an ionisation energy), and which states had it isn't recorded. The shift can also miss much of a degenerate level's lowering, which matters most in small radicals of heavy metals. Adiabatic values and thresholds are for 0 K, with the same unscaled zero-point energies. Vertical ones have none. An affinity is positive where the anion lies below the neutral.", "neutrals_whose_search_was_refined_in_PBE0-D3(BJ)_in_dft": ["SiH3O"]}, "checks_against_measurements": ["On 58 measured vertical ionisation energies of main-group molecules (all closed-shell, and mostly halides, hydrides and organics), ωB97M-V is off by a mean of 0.14 eV (1.3%), which passes the limit of 3% that was set beforehand, as do its trends. It had no case like this one, so this counts as unchecked.", "On 34 measured adiabatic ionisation energies of main-group molecules (mostly small hydrides, halides and alkyls, and none of Ga, In, Sn or Zn), ωB97M-V is off by a mean of 0.16 eV (1.6%), which passes the limit of 3% that was set beforehand, as do its trends. It had no case like this one, so this counts as unchecked.", "On 16 measured thresholds of dissociative ionisation (of halomethanes, three hydrides and three carbonyls), ωB97M-V is off by a mean of 0.25 eV (2.1%), which passes the limit of 3% that was set beforehand, as do its trends. It had no case like this one, so this counts as unchecked.", "Vertical affinities and the other thresholds have no check of their own."], "check_of_the_search": "120 of these molecules, of up to 25 atoms, were drawn at random and calculated again from other starts, with twice the search. Of 63 main-group ones, 59 kept their ionisation energies and adiabatic affinity within 0.05 eV (about 0.5% of an ionisation energy), and in 1 a value changed by over 0.2 eV or only one search found the ion. Of 57 with a transition metal, 54 kept their ionisation energies and adiabatic affinity within 0.05 eV (about 0.5% of an ionisation energy), and in none a value changed by over 0.2 eV or only one search found the ion.", "check_in_a_second_code": "Psi4 1.11 repeated ωB97M-V's single points for 56 small molecules drawn at random, from its own first guess and with no search for the electronic state. Of 99 adiabatic ionisation energies and affinities, 88 agree within 0.02 eV (about 0.2% of an ionisation energy, or 1% of an affinity), and 9 differ by over 0.1 eV. In 8 of those Psi4's total energies are the higher, as they would be if it stopped in a higher state. The median difference is 0.3 meV. ", "ionisation": {"vertical_ionisation_energy": {"eV": {"ωB97M-V": 9.2, "PBE0-D3(BJ)": 9.02, "r²SCAN-D4": 8.86, "B2GP-PLYP-D3(BJ)": 9.0, "CCSD(T)": 9.12}, "agreement": "They agree on its sign, and span 0.34 eV (4% of ωB97M-V's).", "of_which_eV": {"spin–orbit": 0.0}}, "adiabatic_ionisation_energy": {"eV": {"ωB97M-V": 9.0, "PBE0-D3(BJ)": 8.82, "r²SCAN-D4": 8.67, "B2GP-PLYP-D3(BJ)": 8.79, "CCSD(T)": 8.92}, "agreement": "They agree on its sign, and span 0.33 eV (4% of ωB97M-V's).", "of_which_eV": {"zero-point": 0.01, "spin–orbit": 0.0}}, "the_ion's_relaxation_from_the_neutral's_structure_in_ωB97M-V_eV": -0.22, "the_orbital_that_is_emptied_in_ωB97M-V": {"percent_on": {"Al 3s": 73, "Al 3p": 13, "O 2p": 6}, "rms_radius_Å": 1.6, "without_that_electron_it_is_a": "doublet"}}, "attachment": {"notes": ["At the neutral's structure, Al(OSiH3)⁻ isn't bound in these calculations, so no vertical affinity is given.", "The lowest form found of Al(OSiH3)⁻ doesn't hold its electron in ωB97M-V."]}, "breaking": {"a_threshold_is": "The least energy that an electron has to bring, for two parts at rest in their lowest forms. An ion can appear later than that, since no barrier or rate of breaking is calculated, and attachment happens only at the molecule's resonances, which aren't calculated either. A negative threshold means that the step gives out energy. To break a bond into neutrals or an ion pair, an electron usually has to excite the molecule first, which can take several eV more than the energy given. Only the breaks that are listed were calculated, and another, such as one within a ligand or the loss of H2 or HX, may need less.", "breaks": [{"parts": [{"species": "Al", "name": "aluminium atom", "spins": {"Al": "doublet", "Al⁺": "singlet", "Al⁻": "triplet"}, "in_ωB97M-V_eV": {"adiabatic ionisation energy": 5.66, "adiabatic electron affinity": 0.32}}, {"species": "SiH3O", "name": "siloxy radical", "spins": {"SiH3O": "doublet", "SiH3O⁺": "singlet", "SiH3O⁻": "singlet"}, "in_ωB97M-V_eV": {"adiabatic ionisation energy, to SiH3O⁺ (rearranged)": 6.13, "adiabatic electron affinity": 3.17}, "notes": ["SiH3O⁺ has 1 stretched or broken Si–H bond (2.31 Å) and 1 new O–H contact at a bonding distance (0.97 Å).", "In the search's def2-SVP, the lowest form with the neutral's bonds is a triplet 5.1 eV higher, which may not be a minimum."]}], "thresholds": [{"bond dissociation energy at 0 K": "Al(OSiH3) → Al + SiH3O", "eV": {"ωB97M-V": 5.97, "PBE0-D3(BJ)": 5.68, "r²SCAN-D4": 5.69, "B2GP-PLYP-D3(BJ)": 5.99, "CCSD(T)": 5.99}, "agreement": "They agree on its sign, and span 0.31 eV (5% of ωB97M-V's).", "of_which_eV": {"zero-point": -0.09, "spin–orbit": -0.01}}, {"dissociative ionisation": "e⁻ + Al(OSiH3) → Al⁺ + SiH3O + 2 e⁻", "eV": {"ωB97M-V": 11.62, "PBE0-D3(BJ)": 11.77, "r²SCAN-D4": 11.85, "B2GP-PLYP-D3(BJ)": 11.87, "CCSD(T)": 11.96}, "agreement": "They agree on its sign, and span 0.34 eV (3% of ωB97M-V's).", "of_which_eV": {"zero-point": -0.09, "spin–orbit": 0.0}, "dissociation_energy_of_Al(OSiH3)⁺_into_these_in_ωB97M-V_eV": 2.63}, {"dissociative ionisation": "e⁻ + Al(OSiH3) → Al + SiH3O⁺ (rearranged) + 2 e⁻", "eV": {"ωB97M-V": 12.1, "PBE0-D3(BJ)": 11.97, "r²SCAN-D4": 12.08, "B2GP-PLYP-D3(BJ)": 12.1, "CCSD(T)": 12.14}, "agreement": "They agree on its sign, and span 0.17 eV (1% of ωB97M-V's).", "of_which_eV": {"zero-point": 0.02, "spin–orbit": -0.01}, "dissociation_energy_of_Al(OSiH3)⁺_into_these_in_ωB97M-V_eV": 3.1}, {"dissociative attachment": "e⁻ + Al(OSiH3) → Al⁻ + SiH3O", "eV": {"ωB97M-V": 5.65, "PBE0-D3(BJ)": 5.18, "r²SCAN-D4": 5.1, "B2GP-PLYP-D3(BJ)": 5.69, "CCSD(T)": 5.56}, "agreement": "They agree on its sign, and span 0.59 eV (10% of ωB97M-V's).", "of_which_eV": {"zero-point": -0.09, "spin–orbit": 0.0}}, {"dissociative attachment": "e⁻ + Al(OSiH3) → Al + SiH3O⁻", "eV": {"ωB97M-V": 2.8, "PBE0-D3(BJ)": 2.63, "r²SCAN-D4": 2.6, "B2GP-PLYP-D3(BJ)": 2.78, "CCSD(T)": 2.73}, "agreement": "They agree on its sign, and span 0.20 eV (7% of ωB97M-V's).", "of_which_eV": {"zero-point": -0.09, "spin–orbit": -0.01}}, {"ion pair": "e⁻ + Al(OSiH3) → Al⁺ + SiH3O⁻ + e⁻", "eV": {"ωB97M-V": 8.46, "PBE0-D3(BJ)": 8.72, "r²SCAN-D4": 8.76, "B2GP-PLYP-D3(BJ)": 8.66, "CCSD(T)": 8.7}, "agreement": "They agree on its sign, and span 0.30 eV (4% of ωB97M-V's).", "of_which_eV": {"zero-point": -0.09, "spin–orbit": 0.0}}]}], "notes": ["In ωB97M-V the lowest dissociative ionisation here is e⁻ + Al(OSiH3) → Al⁺ + SiH3O + 2 e⁻, at 11.62 eV. It's the lowest in the other methods too.", "In ωB97M-V the lowest dissociative attachment here is e⁻ + Al(OSiH3) → Al + SiH3O⁻, at 2.80 eV. It's the lowest in the other methods too."]}, "structures": [{"species": "Al(OSiH3)", "spin": "singlet", "spins_relaxed": ["singlet", "triplet"], "starts_relaxed": {"by the learned potential": 30, "by DFT": 6}, "in_ωB97X-D3(BJ)": {"parts": [{"part": "Al", "count": 1, "Hirshfeld_charge_e": 0.3}, {"part": "OSiH3", "count": 1, "distances_Å": {"Al–O": 1.697}, "Hirshfeld_charge_e": -0.3}], "zero_point_energy_eV": 0.804, "harmonic_wavenumbers_cm⁻¹": "75 78 537 744 745 975 976 1002 1108 2238 2238 2247", "atoms_Å": "Al 0.000 0.000 0.000; Si 0.618 3.240 0.447; O 0.318 1.652 0.227; H -0.586 4.041 0.108; H 0.981 3.502 1.863; H 1.740 3.676 -0.421"}}, {"species": "Al(OSiH3)⁺", "spin": "doublet", "⟨S²⟩_in_ωB97M-V": 0.75, "starts_relaxed": {"by the learned potential": 14, "by DFT": 3}, "in_ωB97X-D3(BJ)": {"parts": [{"part": "Al", "count": 1, "Hirshfeld_charge_e": 1.07, "Hirshfeld_spin": 0.93}, {"part": "OSiH3", "count": 1, "distances_Å": {"Al–O": 1.612}, "Hirshfeld_charge_e": -0.07, "Hirshfeld_spin": 0.07}], "zero_point_energy_eV": 0.818, "harmonic_wavenumbers_cm⁻¹": "97 99 538 718 718 964 964 967 1192 2302 2321 2321", "atoms_Å": "Al 0.000 0.000 0.000; Si 0.586 3.229 0.450; O 0.283 1.572 0.219; H -0.662 3.921 0.086; H 0.929 3.380 1.875; H 1.707 3.561 -0.446"}}], "run_times": ["search over shapes, conformers and spins, with the learned potential OrbMol-v2 (6 atoms): 17 s on 4 vCPUs (AMD EPYC).", "ωB97X-D3(BJ) relaxations of a neutral species, with its vibrations, and its single points in four functionals and with spin–orbit coupling, and its ions at that structure, its Hartree–Fock orbitals and its dipole in small fields, in PySCF, 3 runs (1 to 6 atoms): 32 to 176 s each on 4 vCPUs (AMD EPYC).", "CCSD(T) in a quadruple-zeta basis, in PySCF, 8 runs (1 to 6 atoms): 8 to 59 s each on 4 vCPUs (AMD EPYC, Intel Xeon).", "search over the ions' shapes, conformers and spins, with the learned potential OrbMol-v2, 2 runs (5 to 6 atoms): 11 to 29 s each on 4 vCPUs (AMD EPYC, Intel Xeon).", "ωB97X-D3(BJ) relaxations of a cation, with its vibrations, and its single points in four functionals and with spin–orbit coupling, in PySCF, 3 runs (1 to 6 atoms): 9 to 146 s each on 4 vCPUs (AMD EPYC).", "ωB97X-D3(BJ) relaxations of an anion, in PySCF (6 atoms): 412 s on 4 vCPUs (AMD EPYC).", "ωB97X-D3(BJ) relaxations of an anion, with its vibrations, and its single points in four functionals and with spin–orbit coupling, in PySCF, 2 runs (1 to 5 atoms): 21 to 72 s each on 4 vCPUs (AMD EPYC)."]}